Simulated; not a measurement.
{"series": "dissociative adsorption, as the cover of the other sites changes (reaction: Ge₂H₆(g) → Ge₂H₅* + H*; crystal: Si; face: (001)-2×1; at the two atoms of one dimer (bare Si and bare Si))", "what_changes": "the cover of the other sites", "about": "These values are gathered from the members' own records, and the series may have further members that aren't given here. A pair of members is compared in the methods that have both. The methods disagree on it if two put it in opposite orders, each by more than any stated margin, and it's otherwise too close to tell if one is within that margin. Signs are counted likewise. A percentage is null where the mean size is within the margin. Agreement between methods doesn't show that they're right.", "quantities": [{"quantity": "the barrier from the lowest earlier minimum on the surface to the saddle, in eV", "methods_and_checks": [{"for": ["H"], "about": "Plane-wave PAW DFT on slabs in the DFT code, with no zero-point terms. A learned potential proposed the structures, r²SCAN+rVV10 converged them, and any other method is a single point on those. This sort of step missed our check against measurements. Against 3 measured activation energies of hydrides' and HCl's sticking on Si(001) and Ge(001), with zero-point terms added and the lowest of our mechanisms for each, r²SCAN+rVV10 was off by 0.33 eV on average (98% of their mean size), and too low in each. On the same structures the error was 0.26 eV (77%) in HSE06-D3(BJ), 0.21 eV (62%) in rev-vdW-DF2, 0.19 eV (57%) in RPBE. An apparent activation energy of sticking is only a rough measure of the saddle's energy from the gas. RPBE has no dispersion term, so can put a state that dispersion binds, as it does a large adsorbed molecule, far too high. The methods' agreement is therefore also counted without it. A value “on a cluster” is a hybrid's on the slab, corrected to the named method on a cluster that is cut from it, and so isn't independent of that hybrid's."}, {"for": ["none"], "about": "Plane-wave PAW DFT on slabs in the DFT code, with no zero-point terms. A learned potential proposed the structures, r²SCAN+rVV10 converged them, and any other method is a single point on those. This sort of step missed our check against measurements. Against 3 measured activation energies of hydrides' and HCl's sticking on Si(001) and Ge(001), with zero-point terms added and the lowest of our mechanisms for each, r²SCAN+rVV10 was off by 0.33 eV on average (98% of their mean size), and too low in each. On the same structures the error was 0.26 eV (77%) in HSE06-D3(BJ), 0.21 eV (62%) in rev-vdW-DF2, 0.19 eV (57%) in RPBE. An apparent activation energy of sticking is only a rough measure of the saddle's energy from the gas. RPBE has no dispersion term, so can put a state that dispersion binds, as it does a large adsorbed molecule, far too high. The methods' agreement is therefore also counted without it."}], "members": [{"member": "H", "r²SCAN+rVV10": 0.23, "HSE06-D3(BJ)": 0.23, "rev-vdW-DF2": 0.24, "RPBE": 0.22, "ωB97M-V on a cluster": 0.35}, {"member": "none", "r²SCAN+rVV10": 0.29, "HSE06-D3(BJ)": 0.36, "rev-vdW-DF2": 0.32, "RPBE": 0.25}], "agreement": {"margin": 0.03, "all methods but RPBE and ωB97M-V on a cluster": {"on_each_member's_sign": {"agree": 2, "disagree": 0}, "on_each_pair's_order": {"agree": 1, "disagree": 0}}, "all methods": {"on_each_member's_sign": {"agree": 2, "disagree": 0}, "on_each_pair's_order": {"agree": 0, "disagree": 0, "too_close_to_tell": 1}}, "HSE06-D3(BJ) against r²SCAN+rVV10": {"on_each_member's_sign": {"agree": 2, "disagree": 0}, "on_each_pair's_order": {"agree": 1, "disagree": 0}, "mean_difference": 0.035, "mean_absolute_difference_as_percent_of_the_mean_size": 13.5, "mean_absolute_difference_in_changes_between_members_as_percent_of_their_mean_size": 116.7}, "rev-vdW-DF2 against r²SCAN+rVV10": {"on_each_member's_sign": {"agree": 2, "disagree": 0}, "on_each_pair's_order": {"agree": 1, "disagree": 0}, "mean_difference": 0.02, "mean_absolute_difference_as_percent_of_the_mean_size": 7.7, "mean_absolute_difference_in_changes_between_members_as_percent_of_their_mean_size": 33.3}, "RPBE against r²SCAN+rVV10": {"on_each_member's_sign": {"agree": 2, "disagree": 0}, "on_each_pair's_order": {"agree": 0, "disagree": 0, "too_close_to_tell": 1}, "mean_difference": -0.025, "mean_absolute_difference_as_percent_of_the_mean_size": 9.6, "mean_absolute_difference_in_changes_between_members_as_percent_of_their_mean_size": 50.0}}}, {"quantity": "the largest rise on the whole way from the reactants to the products, any desorption included, in eV", "methods_and_checks": [{"for": ["H"], "about": "Plane-wave PAW DFT on slabs in the DFT code, with no zero-point terms. A learned potential proposed the structures, r²SCAN+rVV10 converged them, and any other method is a single point on those. This sort of step missed our check against measurements. Against 3 measured activation energies of hydrides' and HCl's sticking on Si(001) and Ge(001), with zero-point terms added and the lowest of our mechanisms for each, r²SCAN+rVV10 was off by 0.33 eV on average (98% of their mean size), and too low in each. On the same structures the error was 0.26 eV (77%) in HSE06-D3(BJ), 0.21 eV (62%) in rev-vdW-DF2, 0.19 eV (57%) in RPBE. An apparent activation energy of sticking is only a rough measure of the saddle's energy from the gas. RPBE has no dispersion term, so can put a state that dispersion binds, as it does a large adsorbed molecule, far too high. The methods' agreement is therefore also counted without it. A value “on a cluster” is a hybrid's on the slab, corrected to the named method on a cluster that is cut from it, and so isn't independent of that hybrid's."}, {"for": ["none"], "about": "Plane-wave PAW DFT on slabs in the DFT code, with no zero-point terms. A learned potential proposed the structures, r²SCAN+rVV10 converged them, and any other method is a single point on those. This sort of step missed our check against measurements. Against 3 measured activation energies of hydrides' and HCl's sticking on Si(001) and Ge(001), with zero-point terms added and the lowest of our mechanisms for each, r²SCAN+rVV10 was off by 0.33 eV on average (98% of their mean size), and too low in each. On the same structures the error was 0.26 eV (77%) in HSE06-D3(BJ), 0.21 eV (62%) in rev-vdW-DF2, 0.19 eV (57%) in RPBE. An apparent activation energy of sticking is only a rough measure of the saddle's energy from the gas. RPBE has no dispersion term, so can put a state that dispersion binds, as it does a large adsorbed molecule, far too high. The methods' agreement is therefore also counted without it."}], "members": [{"member": "H", "r²SCAN+rVV10": 0.23, "HSE06-D3(BJ)": 0.23, "rev-vdW-DF2": 0.24, "RPBE": 0.32, "ωB97M-V on a cluster": 0.35}, {"member": "none", "r²SCAN+rVV10": 0.29, "HSE06-D3(BJ)": 0.36, "rev-vdW-DF2": 0.32, "RPBE": 0.31}], "agreement": {"margin": 0.03, "all methods but RPBE and ωB97M-V on a cluster": {"on_each_member's_sign": {"agree": 2, "disagree": 0}, "on_each_pair's_order": {"agree": 1, "disagree": 0}}, "all methods": {"on_each_member's_sign": {"agree": 2, "disagree": 0}, "on_each_pair's_order": {"agree": 0, "disagree": 0, "too_close_to_tell": 1}}, "HSE06-D3(BJ) against r²SCAN+rVV10": {"on_each_member's_sign": {"agree": 2, "disagree": 0}, "on_each_pair's_order": {"agree": 1, "disagree": 0}, "mean_difference": 0.035, "mean_absolute_difference_as_percent_of_the_mean_size": 13.5, "mean_absolute_difference_in_changes_between_members_as_percent_of_their_mean_size": 116.7}, "rev-vdW-DF2 against r²SCAN+rVV10": {"on_each_member's_sign": {"agree": 2, "disagree": 0}, "on_each_pair's_order": {"agree": 1, "disagree": 0}, "mean_difference": 0.02, "mean_absolute_difference_as_percent_of_the_mean_size": 7.7, "mean_absolute_difference_in_changes_between_members_as_percent_of_their_mean_size": 33.3}, "RPBE against r²SCAN+rVV10": {"on_each_member's_sign": {"agree": 2, "disagree": 0}, "on_each_pair's_order": {"agree": 0, "disagree": 0, "too_close_to_tell": 1}, "mean_difference": 0.055, "mean_absolute_difference_as_percent_of_the_mean_size": 21.2, "mean_absolute_difference_in_changes_between_members_as_percent_of_their_mean_size": 116.7}}}, {"quantity": "the saddle's energy from the gas, in eV", "methods_and_checks": [{"for": ["H"], "about": "Plane-wave PAW DFT on slabs in the DFT code, with no zero-point terms. A learned potential proposed the structures, r²SCAN+rVV10 converged them, and any other method is a single point on those. This sort of step missed our check against measurements. Against 3 measured activation energies of hydrides' and HCl's sticking on Si(001) and Ge(001), with zero-point terms added and the lowest of our mechanisms for each, r²SCAN+rVV10 was off by 0.33 eV on average (98% of their mean size), and too low in each. On the same structures the error was 0.26 eV (77%) in HSE06-D3(BJ), 0.21 eV (62%) in rev-vdW-DF2, 0.19 eV (57%) in RPBE. An apparent activation energy of sticking is only a rough measure of the saddle's energy from the gas. RPBE has no dispersion term, so can put a state that dispersion binds, as it does a large adsorbed molecule, far too high. The methods' agreement is therefore also counted without it. A value “on a cluster” is a hybrid's on the slab, corrected to the named method on a cluster that is cut from it, and so isn't independent of that hybrid's."}, {"for": ["none"], "about": "Plane-wave PAW DFT on slabs in the DFT code, with no zero-point terms. A learned potential proposed the structures, r²SCAN+rVV10 converged them, and any other method is a single point on those. This sort of step missed our check against measurements. Against 3 measured activation energies of hydrides' and HCl's sticking on Si(001) and Ge(001), with zero-point terms added and the lowest of our mechanisms for each, r²SCAN+rVV10 was off by 0.33 eV on average (98% of their mean size), and too low in each. On the same structures the error was 0.26 eV (77%) in HSE06-D3(BJ), 0.21 eV (62%) in rev-vdW-DF2, 0.19 eV (57%) in RPBE. An apparent activation energy of sticking is only a rough measure of the saddle's energy from the gas. RPBE has no dispersion term, so can put a state that dispersion binds, as it does a large adsorbed molecule, far too high. The methods' agreement is therefore also counted without it."}], "members": [{"member": "H", "r²SCAN+rVV10": -0.26, "HSE06-D3(BJ)": -0.44, "rev-vdW-DF2": -0.23, "RPBE": 0.32, "ωB97M-V on a cluster": -0.25}, {"member": "none", "r²SCAN+rVV10": -0.42, "HSE06-D3(BJ)": -0.56, "rev-vdW-DF2": -0.36, "RPBE": 0.31}], "agreement": {"margin": 0.03, "all methods but RPBE and ωB97M-V on a cluster": {"on_each_member's_sign": {"agree": 2, "disagree": 0}, "on_each_pair's_order": {"agree": 1, "disagree": 0}}, "all methods": {"on_each_member's_sign": {"agree": 0, "disagree": 2}, "on_each_pair's_order": {"agree": 0, "disagree": 0, "too_close_to_tell": 1}}, "HSE06-D3(BJ) against r²SCAN+rVV10": {"on_each_member's_sign": {"agree": 2, "disagree": 0}, "on_each_pair's_order": {"agree": 1, "disagree": 0}, "mean_difference": -0.16, "mean_absolute_difference_as_percent_of_the_mean_size": 47.1, "mean_absolute_difference_in_changes_between_members_as_percent_of_their_mean_size": 25.0}, "rev-vdW-DF2 against r²SCAN+rVV10": {"on_each_member's_sign": {"agree": 2, "disagree": 0}, "on_each_pair's_order": {"agree": 1, "disagree": 0}, "mean_difference": 0.045, "mean_absolute_difference_as_percent_of_the_mean_size": 13.2, "mean_absolute_difference_in_changes_between_members_as_percent_of_their_mean_size": 18.8}, "RPBE against r²SCAN+rVV10": {"on_each_member's_sign": {"agree": 0, "disagree": 2}, "on_each_pair's_order": {"agree": 0, "disagree": 0, "too_close_to_tell": 1}, "mean_difference": 0.655, "mean_absolute_difference_as_percent_of_the_mean_size": 192.6, "mean_absolute_difference_in_changes_between_members_as_percent_of_their_mean_size": 93.7}}}, {"quantity": "the adsorption energy, in eV", "methods_and_checks": [{"for": ["H"], "about": "Plane-wave PAW DFT on slabs in the DFT code, with no zero-point terms. A learned potential proposed the structures, r²SCAN+rVV10 converged them, and any other method is a single point on those. This sort of step missed our check against measurements. Against 3 measured activation energies of hydrides' and HCl's sticking on Si(001) and Ge(001), with zero-point terms added and the lowest of our mechanisms for each, r²SCAN+rVV10 was off by 0.33 eV on average (98% of their mean size), and too low in each. On the same structures the error was 0.26 eV (77%) in HSE06-D3(BJ), 0.21 eV (62%) in rev-vdW-DF2, 0.19 eV (57%) in RPBE. An apparent activation energy of sticking is only a rough measure of the saddle's energy from the gas. RPBE has no dispersion term, so can put a state that dispersion binds, as it does a large adsorbed molecule, far too high. The methods' agreement is therefore also counted without it. A value “on a cluster” is a hybrid's on the slab, corrected to the named method on a cluster that is cut from it, and so isn't independent of that hybrid's."}, {"for": ["none"], "about": "Plane-wave PAW DFT on slabs in the DFT code, with no zero-point terms. A learned potential proposed the structures, r²SCAN+rVV10 converged them, and any other method is a single point on those. This sort of step missed our check against measurements. Against 3 measured activation energies of hydrides' and HCl's sticking on Si(001) and Ge(001), with zero-point terms added and the lowest of our mechanisms for each, r²SCAN+rVV10 was off by 0.33 eV on average (98% of their mean size), and too low in each. On the same structures the error was 0.26 eV (77%) in HSE06-D3(BJ), 0.21 eV (62%) in rev-vdW-DF2, 0.19 eV (57%) in RPBE. An apparent activation energy of sticking is only a rough measure of the saddle's energy from the gas. RPBE has no dispersion term, so can put a state that dispersion binds, as it does a large adsorbed molecule, far too high. The methods' agreement is therefore also counted without it."}], "members": [{"member": "H", "r²SCAN+rVV10": -0.49, "HSE06-D3(BJ)": -0.67, "rev-vdW-DF2": -0.47, "RPBE": 0.09, "ωB97M-V on a cluster": -0.6}, {"member": "none", "r²SCAN+rVV10": -0.71, "HSE06-D3(BJ)": -0.91, "rev-vdW-DF2": -0.68, "RPBE": 0.05}], "agreement": {"margin": 0.03, "all methods but RPBE and ωB97M-V on a cluster": {"on_each_member's_sign": {"agree": 2, "disagree": 0}, "on_each_pair's_order": {"agree": 1, "disagree": 0}}, "all methods": {"on_each_member's_sign": {"agree": 0, "disagree": 2}, "on_each_pair's_order": {"agree": 1, "disagree": 0}}, "HSE06-D3(BJ) against r²SCAN+rVV10": {"on_each_member's_sign": {"agree": 2, "disagree": 0}, "on_each_pair's_order": {"agree": 1, "disagree": 0}, "mean_difference": -0.19, "mean_absolute_difference_as_percent_of_the_mean_size": 31.7, "mean_absolute_difference_in_changes_between_members_as_percent_of_their_mean_size": 9.1}, "rev-vdW-DF2 against r²SCAN+rVV10": {"on_each_member's_sign": {"agree": 2, "disagree": 0}, "on_each_pair's_order": {"agree": 1, "disagree": 0}, "mean_difference": 0.025, "mean_absolute_difference_as_percent_of_the_mean_size": 4.2, "mean_absolute_difference_in_changes_between_members_as_percent_of_their_mean_size": 4.5}, "RPBE against r²SCAN+rVV10": {"on_each_member's_sign": {"agree": 0, "disagree": 2}, "on_each_pair's_order": {"agree": 1, "disagree": 0}, "mean_difference": 0.67, "mean_absolute_difference_as_percent_of_the_mean_size": 111.7, "mean_absolute_difference_in_changes_between_members_as_percent_of_their_mean_size": 81.8}}}, {"quantity": "the reaction energy, in eV", "methods_and_checks": [{"for": ["H"], "about": "Plane-wave PAW DFT on slabs in the DFT code, with no zero-point terms. A learned potential proposed the structures, r²SCAN+rVV10 converged them, and any other method is a single point on those. This sort of step missed our check against measurements. Against 3 measured activation energies of hydrides' and HCl's sticking on Si(001) and Ge(001), with zero-point terms added and the lowest of our mechanisms for each, r²SCAN+rVV10 was off by 0.33 eV on average (98% of their mean size), and too low in each. On the same structures the error was 0.26 eV (77%) in HSE06-D3(BJ), 0.21 eV (62%) in rev-vdW-DF2, 0.19 eV (57%) in RPBE. An apparent activation energy of sticking is only a rough measure of the saddle's energy from the gas. RPBE has no dispersion term, so can put a state that dispersion binds, as it does a large adsorbed molecule, far too high. The methods' agreement is therefore also counted without it. A value “on a cluster” is a hybrid's on the slab, corrected to the named method on a cluster that is cut from it, and so isn't independent of that hybrid's."}, {"for": ["none"], "about": "Plane-wave PAW DFT on slabs in the DFT code, with no zero-point terms. A learned potential proposed the structures, r²SCAN+rVV10 converged them, and any other method is a single point on those. This sort of step missed our check against measurements. Against 3 measured activation energies of hydrides' and HCl's sticking on Si(001) and Ge(001), with zero-point terms added and the lowest of our mechanisms for each, r²SCAN+rVV10 was off by 0.33 eV on average (98% of their mean size), and too low in each. On the same structures the error was 0.26 eV (77%) in HSE06-D3(BJ), 0.21 eV (62%) in rev-vdW-DF2, 0.19 eV (57%) in RPBE. An apparent activation energy of sticking is only a rough measure of the saddle's energy from the gas. RPBE has no dispersion term, so can put a state that dispersion binds, as it does a large adsorbed molecule, far too high. The methods' agreement is therefore also counted without it."}], "members": [{"member": "H", "r²SCAN+rVV10": -2.67, "HSE06-D3(BJ)": -2.84, "rev-vdW-DF2": -2.46, "RPBE": -1.8, "ωB97M-V on a cluster": -2.8}, {"member": "none", "r²SCAN+rVV10": -2.78, "HSE06-D3(BJ)": -2.92, "rev-vdW-DF2": -2.55, "RPBE": -1.83}], "agreement": {"margin": 0.03, "all methods but RPBE and ωB97M-V on a cluster": {"on_each_member's_sign": {"agree": 2, "disagree": 0}, "on_each_pair's_order": {"agree": 1, "disagree": 0}}, "all methods": {"on_each_member's_sign": {"agree": 2, "disagree": 0}, "on_each_pair's_order": {"agree": 0, "disagree": 0, "too_close_to_tell": 1}}, "HSE06-D3(BJ) against r²SCAN+rVV10": {"on_each_member's_sign": {"agree": 2, "disagree": 0}, "on_each_pair's_order": {"agree": 1, "disagree": 0}, "mean_difference": -0.155, "mean_absolute_difference_as_percent_of_the_mean_size": 5.7, "mean_absolute_difference_in_changes_between_members_as_percent_of_their_mean_size": 27.3}, "rev-vdW-DF2 against r²SCAN+rVV10": {"on_each_member's_sign": {"agree": 2, "disagree": 0}, "on_each_pair's_order": {"agree": 1, "disagree": 0}, "mean_difference": 0.22, "mean_absolute_difference_as_percent_of_the_mean_size": 8.1, "mean_absolute_difference_in_changes_between_members_as_percent_of_their_mean_size": 18.2}, "RPBE against r²SCAN+rVV10": {"on_each_member's_sign": {"agree": 2, "disagree": 0}, "on_each_pair's_order": {"agree": 0, "disagree": 0, "too_close_to_tell": 1}, "mean_difference": 0.91, "mean_absolute_difference_as_percent_of_the_mean_size": 33.4, "mean_absolute_difference_in_changes_between_members_as_percent_of_their_mean_size": 72.7}}}]}